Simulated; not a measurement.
{"formula": "ScPtSn", "space_group": "P-62m", "property": "relaxed structure and formation energy", "method": {"name": "r²SCAN", "program": "our DFT code", "known_error": "On alloys and other crystals with few anions or none in our tests, it missed measured formation enthalpies by 0.05 eV per atom and volumes by 1.5% on average."}, "notes": ["A learned potential took the relaxation's first steps, and DFT finished it. No distortion of lower symmetry was looked for, except any that an order of spins or orbitals brings, so the crystal may be unstable against one.", "The values with spin–orbit coupling rest on a further run, with no atom moved. All the others leave it out. In our tests on six compounds, our DFT code and VASP differed by 0.01 eV per atom on average in the coupling's effect on the formation energy.", "The hull is built from a list of measured and predicted phases of these elements, in the same method. Most of those were relaxed by a learned potential and then loosely by DFT, which in a few left the potential's cell as it was.", "In our tests the cohesive energies of 22 transition metals missed by 0.4 eV per atom on average, and a compound carries its elements' errors in proportion.", "The states at the Fermi level are averaged over about 0.1 eV.", "A label such as Pt1 counts that element's sites, in the structure's order.", "The formation energy is relative to hcp Sc (ferromagnetic in r²SCAN, unlike the real metal; the moments lower it by about 40 meV per atom), fcc Pt and grey Sn.", "A real form can lie above another if it is made at high pressure or temperature. DFT can also misrank two forms, as r²SCAN puts rutile above anatase, and hcp Co above bcc.", "r²SCAN puts grey tin, the reference for Sn, about 0.1 eV per atom too far below white tin, the metal (against the real difference in Mehl et al., arXiv:2010.07168). So a metal's formation energy can be about 0.1 eV too high for each Sn atom, as our fit to measured intermetallics also finds, with a wide scatter. That changes its energy above the hull only where elemental Sn is a competing phase."], "structure": {"cell": {"a": 7.382, "c": 3.723}, "sites": [["Sc", "3f", 0.3954, 0, 0], ["Pt", "1a", 0, 0, 0], ["Pt", "2d", "1/3", "2/3", 0.5], ["Sn", "3g", 0.7296, 0, 0.5]], "relaxed_in": "r²SCAN", "before_relaxation": {"source": "a calculated one from the Materials Project", "space_group": "P-62m", "cell": {"a": 7.398, "c": 3.722}, "sites": [["Sc", "3f", 0.3953, 0, 0], ["Pt", "1a", 0, 0, 0], ["Pt", "2d", "1/3", "2/3", 0.5], ["Sn", "3g", 0.7293, 0, 0.5]]}}, "values": {"formation_energy_eV_per_atom": -1.072, "energy_above_hull_meV_per_atom": 36, "cohesive_energy_eV_per_atom": 5.39, "band_gap_eV": 0.0, "states_at_fermi_level_per_eV_per_atom": 0.32, "unenhanced_sommerfeld_coefficient_mJ_per_K2_per_mol_of_atoms": 0.75, "density_g_per_cm3": 10.17, "volume_Å3_per_atom": 19.53, "magnetic_order": "none", "formation_energy_with_spin_orbit_eV_per_atom": -1.059, "band_gap_with_spin_orbit_eV": 0.0, "states_at_fermi_level_with_spin_orbit_per_eV_per_atom": 0.31, "dimensions_of_bonding": 3, "is_polar": false, "nearest_neighbours_Å": {"Pt–Sn": 2.72, "Sc–Pt": 2.92}, "neighbours": {"Sc": "5 Pt (1 at 2.92 and 4 at 2.93 Å) and 6 Sn (2 at 3.09 and 4 at 3.18 Å)", "Pt1": "6 Sn at 2.73 Å and 3 Sc at 2.92 Å", "Pt2": "3 Sn at 2.72 Å and 6 Sc at 2.93 Å", "Sn": "4 Pt (2 at 2.72 and 2 at 2.73 Å) and 6 Sc (2 at 3.09 and 4 at 3.18 Å)"}, "shortest_distances_of_other_pairs_Å": {"Sn–Sn": 3.46, "Sc–Sc": 3.72, "Pt–Pt": 3.72}, "lowest_mixture_of_other_formulas": [{"formula": "Sc3Pt2Sn3", "space_group": "P-62m", "share_of_atoms": 0.444, "formation_energy_eV_per_atom": -0.956, "structure_is_from": "Alexandria"}, {"formula": "ScPt2Sn2", "space_group": "P2_1/m", "share_of_atoms": 0.278, "formation_energy_eV_per_atom": -0.851, "structure_is_from": "Alexandria"}, {"formula": "Sc2Pt2Sn", "space_group": "P4/mbm", "share_of_atoms": 0.278, "formation_energy_eV_per_atom": -1.157, "structure_is_by_analogy": true}], "energy_above_that_mixture_meV_per_atom": -89}, "measured": ["Measured on ScSnPt (P-62c): volume 19.13 Å³/atom (diffraction)."], "notes_on_the_results": {"notes": ["The crystal lies 36 meV per atom above another structure of this formula, one from OQMD in space group F-43m. That structure has a formation energy of −1.107 eV per atom and 21.6 Å³ per atom, and is listed with 3 atoms in its primitive cell. On its own mesh of k-points, that structure's gap is zero in r²SCAN. The Materials Project or the COD lists a sample in that space group.", "The relaxed crystal is itself among the listed phases, one from the Materials Project, and the Materials Project or the COD lists a sample in its space group.", "No lower state came from starting with parallel spins."]}, "run_times": {"relaxation_and_ground_state": ["The learned potential PET-MAD, first guess at the structure, which DFT may not use (9 atoms): 9 s on 4 vCPUs (Intel Xeon).", "Our DFT code, r²SCAN single point, 5 runs (9 atoms): from 7 s (250 k-points, light settings) to 30 s (250 k-points, spin-polarised, light settings) on 4 vCPUs (AMD EPYC), summing to 83 s.", "Our DFT code, r²SCAN relaxation (9 atoms, 250 k-points, 7 steps): 2.1 min on 4 vCPUs (AMD EPYC).", "Our DFT code, r²SCAN single point with band energies (9 atoms, 297 k-points, bands at 132 k-points): 9 s on 16 vCPUs (AMD EPYC).", "Our DFT code, r²SCAN single point with density of states (9 atoms, 128 k-points, 1,024-point k-mesh for the density of states): 13 s on 4 vCPUs (AMD EPYC).", "Our DFT code, r²SCAN+SOC single point with density of states (9 atoms, 128 k-points, 1,024-point k-mesh for the density of states): 79 s on 16 vCPUs (AMD EPYC).", "Together these used 39 vCPU-minutes."]}}